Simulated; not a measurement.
{"series": "F, at the vacancy that O238 leaves in a stack of amorphous HfO₂ on amorphous InGa₃Zn₂O₈, and in stacks made from the same glass, by the channel's share of In among In and Ga", "what_changes": "the channel's share of In among In and Ga, and with it the glass's own bonds and built-in field, as it rearranged when its cations were replaced. So a change between members is partly an accident of this small cell, and needn't have the sign of the mean over a film", "about": "These values are gathered from the members' own records, and the series may have further members that aren't given here. A pair of members is compared in the methods that have both. The methods disagree on it if two put it in opposite orders, each by more than any stated margin, and it's otherwise too close to tell if one is within that margin. Signs are counted likewise. A percentage is null where the mean size is within the margin. Agreement between methods doesn't show that they're right.", "quantities": [{"quantity": "the binding energy against the free atoms or radicals, in eV, with the Fermi level at mid-gap in the material that each member names", "methods_and_checks": ["Plane-wave PAW DFT, with waves that fade out about a cutoff of 510 eV and end at 561, the one k-point (¼, ¼, ¼) and 0.01 eV of Gaussian smearing. The meta-GGA r²SCAN and the screened hybrid HSE06 each relaxed all the atoms, at a fixed lattice. The learned potential PET-MAD proposed the forms. Each defect is in its lowest held charge, and a group such as OH is whole unless a note says otherwise. A layer's band edges are calculated apart, in the same functional on a k-mesh, and lined up by the potential at its inner atoms. They are the bulk material's, and lack a thin layer's confinement, though a monolayer's are those of the lone sheet. A crystal's have r²SCAN's shift from spin–orbit coupling, which nothing else has, and a glass's lie in the tails of its bands. Against 10 measured activation energies of H₂'s reaction with dangling bonds and of the H's loss, with zero-point terms, HSE06 was 0.35 eV off on average (16% of their size). That missed our marks, but beat predicting no change between like cases. The others' mean misses were: HISS 0.36 eV (17%), r²SCAN 0.39 eV (18%). At the Si and Ge of a channel, its barriers counted from H₂ in the gas were on average 0.33 eV too low (21%), and its energies to free an H atom 0.48 eV too high (18%). Some of the measured barriers count from H₂ dissolved in the oxide, which could move that first error by 0.1 eV (6%) either way. Those are all in Si, SiGe, SiC or SiO₂, and no other material's, passivant's or step's energy was checked. r²SCAN's anharmonic X–H stretches were on average 2.6% from 12 measured ones, some of them on free surfaces. That failed our check, as it did no better between like cases than predicting no change. Against 10 measured levels of dangling bonds at Si and SiC under SiO₂, HSE06 was 0.58 eV off on average (28% of the gap). That failed our check, as it did no better between like cases than predicting no change. On Si its +1/0 levels were on average 0.31 eV too low (28%), and its 0/−1 levels 0.13 eV too high (12%). On SiC those of a C adatom over a second-layer C, which may not be the measured centre, were 2.01 eV too high (62%). Against 46 measured levels of main-group defects in bulk crystals, placed in the middle of such stacks' channels, HSE06 gave a value for 43, and was 0.13 eV off on average (7% of the gap). That missed our marks, but beat predicting no change between like cases. Against 24 measured levels of transition metals placed likewise, HSE06 was 0.18 eV off on average (13% of the gap). That passed our check. Against 9 measured levels in insulators, which are less surely assigned, HSE06 gave a value for 7, and was 0.54 eV off on average (8% of the insulator's calculated gap), mostly too low. That missed our marks, but beat predicting no change between like cases. Against 36 measured valence offsets at insulators, HSE06 was 0.73 eV off on average (36% of their size), mostly too low. That missed our marks, but beat predicting no change between like cases. HSE06's isotropic hyperfine couplings were a median of 22% from 9 measured ones. That missed our marks, but beat predicting no change between like cases."], "members": [{"member": "25%: a vacancy of O, with amorphous InGa₃Zn₂O₈", "note": "At mid-gap HSE06 has the charge +2 when bare, and +1 with the passivant. Bare: In HSE06's charge +2 the atoms that have moved or rebonded reach nearly or right across the cell, so that form may need its own periodic images. "}, {"member": "75%: a vacancy of O, with amorphous In₃GaZn₂O₈", "note": "At mid-gap HSE06 has the charge +2 when bare, and +1 with the passivant. Bare: In HSE06's charge +2 every held start rebonded, so that the defect left the site at which it was made, or spread into the glass. A level to a charge that stayed includes that rearrangement, which needn't be undone when the carrier returns.", "HSE06": 3.24, "HISS": 3.42, "r²SCAN": 3.75}]}, {"quantity": "the energy that passivation takes up, in eV, with atoms exchanged with their elements and the Fermi level at mid-gap in the material that each member names", "methods_and_checks": ["Plane-wave PAW DFT, with waves that fade out about a cutoff of 510 eV and end at 561, the one k-point (¼, ¼, ¼) and 0.01 eV of Gaussian smearing. The meta-GGA r²SCAN and the screened hybrid HSE06 each relaxed all the atoms, at a fixed lattice. The learned potential PET-MAD proposed the forms. Each defect is in its lowest held charge, and a group such as OH is whole unless a note says otherwise. A layer's band edges are calculated apart, in the same functional on a k-mesh, and lined up by the potential at its inner atoms. They are the bulk material's, and lack a thin layer's confinement, though a monolayer's are those of the lone sheet. A crystal's have r²SCAN's shift from spin–orbit coupling, which nothing else has, and a glass's lie in the tails of its bands. Against 10 measured activation energies of H₂'s reaction with dangling bonds and of the H's loss, with zero-point terms, HSE06 was 0.35 eV off on average (16% of their size). That missed our marks, but beat predicting no change between like cases. The others' mean misses were: HISS 0.36 eV (17%), r²SCAN 0.39 eV (18%). At the Si and Ge of a channel, its barriers counted from H₂ in the gas were on average 0.33 eV too low (21%), and its energies to free an H atom 0.48 eV too high (18%). Some of the measured barriers count from H₂ dissolved in the oxide, which could move that first error by 0.1 eV (6%) either way. Those are all in Si, SiGe, SiC or SiO₂, and no other material's, passivant's or step's energy was checked. r²SCAN's anharmonic X–H stretches were on average 2.6% from 12 measured ones, some of them on free surfaces. That failed our check, as it did no better between like cases than predicting no change. Against 10 measured levels of dangling bonds at Si and SiC under SiO₂, HSE06 was 0.58 eV off on average (28% of the gap). That failed our check, as it did no better between like cases than predicting no change. On Si its +1/0 levels were on average 0.31 eV too low (28%), and its 0/−1 levels 0.13 eV too high (12%). On SiC those of a C adatom over a second-layer C, which may not be the measured centre, were 2.01 eV too high (62%). Against 46 measured levels of main-group defects in bulk crystals, placed in the middle of such stacks' channels, HSE06 gave a value for 43, and was 0.13 eV off on average (7% of the gap). That missed our marks, but beat predicting no change between like cases. Against 24 measured levels of transition metals placed likewise, HSE06 was 0.18 eV off on average (13% of the gap). That passed our check. Against 9 measured levels in insulators, which are less surely assigned, HSE06 gave a value for 7, and was 0.54 eV off on average (8% of the insulator's calculated gap), mostly too low. That missed our marks, but beat predicting no change between like cases. Against 36 measured valence offsets at insulators, HSE06 was 0.73 eV off on average (36% of their size), mostly too low. That missed our marks, but beat predicting no change between like cases. HSE06's isotropic hyperfine couplings were a median of 22% from 9 measured ones. That missed our marks, but beat predicting no change between like cases."], "members": [{"member": "25%: a vacancy of O, with amorphous InGa₃Zn₂O₈", "note": "At mid-gap HSE06 has the charge +2 when bare, and +1 with the passivant. Bare: In HSE06's charge +2 the atoms that have moved or rebonded reach nearly or right across the cell, so that form may need its own periodic images. "}, {"member": "75%: a vacancy of O, with amorphous In₃GaZn₂O₈", "note": "At mid-gap HSE06 has the charge +2 when bare, and +1 with the passivant. Bare: In HSE06's charge +2 every held start rebonded, so that the defect left the site at which it was made, or spread into the glass. A level to a charge that stayed includes that rearrangement, which needn't be undone when the carrier returns.", "HSE06": -2.47, "HISS": -2.77, "r²SCAN": -2.9}]}]}